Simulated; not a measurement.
{"material": "BaTi₀.₅Ge₀.₅O₃/Ba₀.₅Sr₀.₅TiO₃ on BaTi₀.₅Ge₀.₅O₃(001)", "family": "junctions of perovskite oxides", "design": {"substrate": "BaTi0.5Ge0.5O3", "face": "001", "first": "BaTi0.5Ge0.5O3", "second": "Ba0.5Sr0.5TiO3"}, "junction": "BaTi₀.₅Ge₀.₅O₃/Ba₀.₅Sr₀.₅TiO₃ on BaTi₀.₅Ge₀.₅O₃(001)", "structure": "perovskite", "substrate": "BaTi₀.₅Ge₀.₅O₃", "face": "(001)", "method": {"program": "dft", "version": "0.2.0 for most permittivities and relaxations of superlattices", "settings": "PAW at 520 eV. Each layer is relaxed in r²SCAN as a strained bulk crystal. Its band edges are those of a dielectric-dependent hybrid, which is PBE0 with its share of exact exchange set once to the inverse of the layer's electronic permittivity in r²SCAN. r²SCAN adds the shifts from a finer k-mesh and from spin–orbit coupling. The potentials at the atoms of an r²SCAN superlattice line up the two layers, whose middles are held while the interfaces relax, and the barriers are the mean of its two interfaces'."}, "check_against_measurements": {"summary": "The barrier for holes was compared with five measured junctions (Schafranek et al., 2011; Treske et al., 2015; Baniecki et al., 2017; Kim et al., 2019; Hoffmann et al., 2026), which are too few for a verdict. Two of the five are photoemission values that their authors think 0.3 and 0.4 eV too small, and two more junctions were left out since laboratories disagree. Its mean error was 0.58 eV in a value, more than the measured values' mean size of 0.34 eV, and 0.43 eV in a change between two junctions, which beats predicting no change (0.73 eV) only through one of the five. Two barriers calculated as 1.1 eV were measured as 0.16 and 0.30 eV, and one calculated as −0.54 eV as 0.15 eV. HSE06, which hadn't been chosen beforehand, did better on the same five, with 0.37 eV in a value and 0.16 eV in a change. The barrier for electrons did worse than predicting no change, with a mean error of 1.2 eV on six junctions, whose values were derived from valence offsets and gaps, or from tunnelling fits that their authors call underestimates (Kim et al., 2017 and 2019; Cho et al., 2021). Alloys and the gaps are unchecked.", "properties": {"barrier for holes": {"bar": "missed, with too few cases, an error in a change of 0.43 eV, against a bar of 0.35 and 0.73 for predicting no change, and an error in a value of 0.58 eV, against a bar of 0.17", "least_change_taken_as_resolved": "0.75 eV"}}, "failed": {"barrier for electrons": "an error in a change of 0.83 eV, against a bar of 0.13 and 0.27 for predicting no change"}}, "warnings": "An alloy is one small ordered cell, the interfaces are undoped, and the atoms don't vibrate. Whether a layer could be grown, or would relax its strain, separate or take another structure, is untested. Each bulk layer keeps a centre of inversion, so a ferroelectric is calculated unpolarised. The superlattice's free planes can polarise. In five junctions with a titanate, barring their moves in the plane changed the r²SCAN line-up by up to 0.05 eV. Relaxed in the DFT code's r²SCAN, eleven alloys' lattice constants lay from 0.1% below to 0.8% above the interpolated ones, so an alloy's strains can be out by that much. Two B cations in equal amounts are in rock-salt order, whose gap may be far from a random alloy's. The layers share an AO plane at one interface and a BO₂ plane at the other, and the barriers are the mean of the two. Those planes leave no charge even where the cations' valences differ, so any electron gas is left out.", "definitions": "The barrier for electrons is the second layer's conduction edge less the first's, and that for holes is the first's valence edge less the second's. Of the four methods, the last is the result, and the only one that the check against measurements speaks of. The substrate only sets the lattice in the plane. Strain is positive under tension, against a lattice that in an alloy is interpolated linearly between calculated ones.", "barriers_from_the_first_layer_into_the_second_eV": {"r²SCAN": {"electrons": -0.869, "holes": 0.059}, "HSE06": {"electrons": -0.783, "holes": -0.023}, "dielectric-dependent hybrid": {"electrons": -0.865, "holes": -0.127}, "that hybrid with spin–orbit coupling": {"electrons": -0.874, "holes": -0.127}}, "calculated_alignment": "straddling (type I)", "layers": [{"material": "BaTi₀.₅Ge₀.₅O₃", "is_an_ordered_model_of_an_alloy": true, "strains_along_the_cell_vectors_in_the_plane_percent": [0.0, 0.0], "principal_strains_in_the_plane_percent": [0.0, 0.0], "strain_along_the_growth_percent": -0.26, "mean_bonds_A": {"Ti–O": 2.004, "Ge–O": 1.949}, "mean_B_O_B_angles_degrees": {"in the plane": 180.0, "across the plane": 180.0}, "electronic_permittivity_r2scan": 5.19, "share_of_exact_exchange": 0.193, "orbitals_of_the_edges_r2scan": {"valence": {"O 2p": 1.0}, "conduction": {"O 2p": 0.107, "Ti 3d": 0.858, "Ba 5s": 0.005, "Ba 6s": 0.029}}, "gap_eV": {"r²SCAN": 3.014, "HSE06": 4.072, "dielectric-dependent hybrid": 4.285, "that hybrid with spin–orbit coupling": 4.279}, "structure_before_relaxing_A": {"symbols": ["O", "O", "O", "O", "O", "O", "O", "O", "O", "O", "O", "O", "Ti", "Ge", "Ge", "Ti", "Ba", "Ba", "Ba", "Ba"], "cell": [[5.595, 0.0, 0.0], [0.0, 5.595, 0.0], [0.0, 0.0, 7.912]], "positions": [[1.258875, 1.538625, -0.197813], [4.056375, 1.258875, 0.197813], [1.538625, 4.336125, -0.197813], [4.336125, 4.056375, 0.197813], [0.279731, 0.0, 1.978], [2.517769, 2.7975, 1.978], [1.258875, 1.538625, 4.153813], [4.056375, 1.258875, 3.758187], [1.538625, 4.336125, 4.153813], [4.336125, 4.056375, 3.758187], [-0.279731, 0.0, 5.934], [3.077231, 2.7975, 5.934], [0.0, 0.0, 0.0], [2.7975, 2.7975, 0.0], [0.0, 0.0, 3.956], [2.7975, 2.7975, 3.956], [2.7975, 0.0, 1.978], [0.0, 2.7975, 1.978], [2.7975, 0.0, 5.934], [0.0, 2.7975, 5.934]]}, "structure_after_relaxing_A": {"symbols": ["O", "O", "O", "O", "O", "O", "O", "O", "O", "O", "O", "O", "Ti", "Ge", "Ge", "Ti", "Ba", "Ba", "Ba", "Ba"], "cell": [[5.595, 0.0, 0.0], [0.0, 5.595, 0.0], [5e-06, 0.0, 7.891052]], "positions": [[1.417661, 1.417652, 7.891048], [4.177341, 1.417657, 6e-06], [1.417665, 4.177343, 7.891046], [4.177344, 4.177348, 4e-06], [8e-06, 1e-06, 2.000814], [2.797495, 2.797501, 1.944712], [1.379843, 1.379843, 3.945532], [4.215159, 1.379848, 3.945522], [1.379846, 4.215152, 3.94553], [4.215162, 4.215157, 3.94552], [5.594997, -1e-06, 5.890238], [2.79751, 2.797499, 5.94634], [0.0, 0.0, 0.0], [2.7975, 2.7975, 0.0], [3e-06, 0.0, 3.945526], [2.797503, 2.7975, 3.945526], [2.797505, 0.0, 1.972766], [-2e-06, 2.7975, 1.97276], [2.7975, -0.0, 5.918286], [8e-06, 2.7975, 5.918292]]}}, {"material": "Ba₀.₅Sr₀.₅TiO₃", "is_an_ordered_model_of_an_alloy": true, "strains_along_the_cell_vectors_in_the_plane_percent": [0.16, 0.16], "principal_strains_in_the_plane_percent": [0.16, 0.16], "strain_along_the_growth_percent": -0.13, "mean_bonds_A": {"Ti–O": 1.976}, "mean_B_O_B_angles_degrees": {"in the plane": 178.2, "across the plane": 180.0}, "electronic_permittivity_r2scan": 5.85, "share_of_exact_exchange": 0.171, "orbitals_of_the_edges_r2scan": {"valence": {"O 2p": 1.0}, "conduction": {"Ti 3d": 0.999}}, "gap_eV": {"r²SCAN": 2.204, "HSE06": 3.266, "dielectric-dependent hybrid": 3.293, "that hybrid with spin–orbit coupling": 3.278}, "structure_before_relaxing_A": {"symbols": ["O", "O", "O", "O", "O", "O", "O", "O", "O", "O", "O", "O", "Ti", "Ti", "Ti", "Ti", "Ba", "Sr", "Ba", "Sr"], "cell": [[5.595, 0.0, 0.0], [0.0, 5.595, 0.0], [0.0, 0.0, 7.892373]], "positions": [[1.258875, 1.538625, -0.197304], [4.056375, 1.258875, 0.197304], [1.538625, 4.336125, -0.197304], [4.336125, 4.056375, 0.197304], [0.279757, 0.0, 1.973093], [2.517743, 2.7975, 1.973093], [1.258875, 1.538625, 4.143491], [4.056375, 1.258875, 3.748882], [1.538625, 4.336125, 4.143491], [4.336125, 4.056375, 3.748882], [-0.279757, 0.0, 5.91928], [3.077257, 2.7975, 5.91928], [0.0, 0.0, 0.0], [2.7975, 2.7975, 0.0], [0.0, 0.0, 3.946186], [2.7975, 2.7975, 3.946186], [2.7975, 0.0, 1.973093], [0.0, 2.7975, 1.973093], [2.7975, 0.0, 5.91928], [0.0, 2.7975, 5.91928]]}, "structure_after_relaxing_A": {"symbols": ["O", "O", "O", "O", "O", "O", "O", "O", "O", "O", "O", "O", "Ti", "Ti", "Ti", "Ti", "Ba", "Sr", "Ba", "Sr"], "cell": [[5.595, 0.0, 0.0], [0.0, 5.595, 0.0], [0.0, 0.0, 7.88991]], "positions": [[1.377078, 1.420431, 7.889798], [4.218093, 1.420589, 0.000239], [1.376907, 4.174411, 7.88967], [4.217922, 4.174569, 0.000112], [0.000262, -0.000189, 1.972477], [2.797208, 2.797618, 1.972477], [1.377078, 1.420431, 3.945066], [4.218093, 1.420589, 3.944716], [1.376907, 4.174411, 3.945194], [4.217922, 4.174569, 3.944843], [5.594738, 0.000189, 5.917432], [2.797792, 2.797382, 5.917432], [-0.0, -0.0, 0.0], [2.7975, 2.7975, 0.0], [-0.0, -0.0, 3.944955], [2.7975, 2.7975, 3.944955], [2.797612, -9.7e-05, 1.972477], [0.00016, 2.797459, 1.972477], [2.797388, 9.7e-05, 5.917432], [-0.00016, 2.797541, 5.917432]]}}], "superlattice": {"thicknesses_A": {"Ba₀.₅Sr₀.₅TiO₃": 21.7, "BaTi₀.₅Ge₀.₅O₃": 25.6}, "atoms_held": [1, 3, 6, 8, 11, 14, 17, 20, 23, 26, 29, 31, 34, 36, 39, 42, 45, 48, 51, 53, 56, 59, 63, 66, 70, 73, 76, 79, 82, 85, 89, 92, 95, 98, 102, 105, 108, 111, 115, 118], "structure_before_relaxing_A": {"symbols": ["O", "O", "O", "O", "O", "O", "O", "O", "O", "O", "O", "O", "O", "O", "O", "O", "O", "O", "O", "O", "O", "O", "O", "O", "O", "O", "O", "O", "O", "O", "O", "O", "O", "Ti", "Ti", "Ti", "Ti", "Ti", "Ti", "Ti", "Ti", "Ti", "Ti", "Ti", "Ba", "Ba", "Ba", "Sr", "Sr", "Sr", "Ba", "Ba", "Sr", "Sr", "Sr", "O", "O", "O", "O", "O", "O", "O", "O", "O", "O", "O", "O", "O", "O", "O", "O", "O", "O", "O", "O", "O", "O", "O", "O", "O", "O", "O", "O", "O", "O", "O", "O", "O", "O", "O", "O", "O", "O", "O", "Ti", "Ti", "Ti", "Ge", "Ge", "Ge", "Ge", "Ge", "Ge", "Ge", "Ti", "Ti", "Ti", "Ba", "Ba", "Ba", "Ba", "Ba", "Ba", "Ba", "Ba", "Ba", "Ba", "Ba", "Ba", "Ba"], "cell": [[5.595, 0.0, 0.0], [0.0, 5.595, 0.0], [1.6e-05, 0.0, 47.343172]], "positions": [[1.377094, 1.420431, 47.34306], [1.377078, 1.420431, 7.889798], [1.377078, 1.420431, 15.779708], [4.218093, 1.420589, 7.890149], [4.218093, 1.420589, 15.780059], [1.376923, 4.174411, 47.342932], [1.376907, 4.174411, 7.88967], [1.376907, 4.174411, 15.77958], [4.217922, 4.174569, 7.890022], [4.217922, 4.174569, 15.779932], [0.000262, 5.594811, 1.972477], [0.000262, 5.594811, 9.862387], [0.000262, 5.594811, 17.752297], [2.797208, 2.797618, 1.972477], [2.797208, 2.797618, 9.862387], [2.797208, 2.797618, 17.752297], [1.377078, 1.420431, 3.945066], [1.377078, 1.420431, 11.834976], [1.377078, 1.420431, 19.724886], [4.218093, 1.420589, 3.944716], [4.218093, 1.420589, 11.834626], [4.218093, 1.420589, 19.724536], [1.376907, 4.174411, 3.945194], [1.376907, 4.174411, 11.835104], [1.376907, 4.174411, 19.725014], [4.217922, 4.174569, 3.944843], [4.217922, 4.174569, 11.834753], [4.217922, 4.174569, 19.724663], [5.594738, 0.000189, 5.917432], [5.594738, 0.000189, 13.807342], [2.797792, 2.797382, 5.917432], [2.797792, 2.797382, 13.807342], [2.797792, 2.797382, 21.697252], [0.0, 0.0, 0.0], [5.595, 0.0, 7.88991], [5.595, 0.0, 15.77982], [2.7975, 2.7975, 7.88991], [2.7975, 2.7975, 15.77982], [5.595, 0.0, 3.944955], [5.595, 0.0, 11.834865], [5.595, 0.0, 19.724775], [2.7975, 2.7975, 3.944955], [2.7975, 2.7975, 11.834865], [2.7975, 2.7975, 19.724775], [2.797612, 5.594903, 1.972477], [2.797612, 5.594903, 9.862387], [2.797612, 5.594903, 17.752297], [0.00016, 2.797459, 1.972477], [0.00016, 2.797459, 9.862387], [0.00016, 2.797459, 17.752297], [2.797388, 9.7e-05, 5.917432], [2.797388, 9.7e-05, 13.807342], [5.59484, 2.797541, 5.917432], [5.59484, 2.797541, 13.807342], [5.59484, 2.797541, 21.697252], [1.417657, 1.417652, 23.670012], [1.417662, 1.417652, 31.561064], [1.417667, 1.417652, 39.452116], [4.177342, 1.417657, 23.670022], [4.177347, 1.417657, 31.561073], [4.177352, 1.417657, 39.452126], [4.177341, 1.417657, 6e-06], [1.417661, 4.177343, 23.67001], [1.417666, 4.177343, 31.561062], [1.417671, 4.177343, 39.452113], [4.177345, 4.177348, 23.67002], [4.17735, 4.177348, 31.561072], [4.177355, 4.177348, 39.452124], [4.177344, 4.177348, 4e-06], [9e-06, 1e-06, 25.67083], [1.4e-05, 1e-06, 33.561882], [1.9e-05, 1e-06, 41.452934], [2.797496, 2.797501, 25.614728], [2.797501, 2.797501, 33.50578], [2.797506, 2.797501, 41.396832], [1.379844, 1.379843, 27.615548], [1.379849, 1.379843, 35.5066], [1.379854, 1.379843, 43.397652], [4.21516, 1.379848, 27.615538], [4.215165, 1.379848, 35.50659], [4.21517, 1.379848, 43.397642], [1.379847, 4.215152, 27.615546], [1.379852, 4.215152, 35.506598], [1.379857, 4.215152, 43.39765], [4.215163, 4.215157, 27.615536], [4.215168, 4.215157, 35.506588], [4.215173, 4.215157, 43.39764], [5.594993, 5.594999, 21.669202], [5.594998, 5.594999, 29.560254], [5.595003, 5.594999, 37.451306], [5.595008, 5.594999, 45.342358], [2.797511, 2.797499, 29.616356], [2.797516, 2.797499, 37.507408], [2.797521, 2.797499, 45.39846], [5.595001, 0.0, 23.670016], [5.595006, 0.0, 31.561068], [5.595011, 0.0, 39.45212], [2.797501, 2.7975, 23.670016], [2.797506, 2.7975, 31.561068], [2.797511, 2.7975, 39.45212], [2.7975, 2.7975, 0.0], [5.595004, 0.0, 27.615542], [5.595009, 0.0, 35.506594], [5.595014, 0.0, 43.397646], [2.797504, 2.7975, 27.615542], [2.797509, 2.7975, 35.506594], [2.797514, 2.7975, 43.397646], [2.797506, 0.0, 25.642782], [2.797511, 0.0, 33.533834], [2.797516, 0.0, 41.424886], [5.594999, 2.7975, 25.642776], [5.595004, 2.7975, 33.533828], [5.595009, 2.7975, 41.42488], [2.797496, 0.0, 21.69725], [2.797501, 0.0, 29.588302], [2.797506, 0.0, 37.479354], [2.797511, 0.0, 45.370406], [5.595009, 2.7975, 29.588308], [1.4e-05, 2.7975, 37.47936], [1.9e-05, 2.7975, 45.370412]]}, "structure_after_relaxing_A": {"symbols": ["O", "O", "O", "O", "O", "O", "O", "O", "O", "O", "O", "O", "O", "O", "O", "O", "O", "O", "O", "O", "O", "O", "O", "O", "O", "O", "O", "O", "O", "O", "O", "O", "O", "Ti", "Ti", "Ti", "Ti", "Ti", "Ti", "Ti", "Ti", "Ti", "Ti", "Ti", "Ba", "Ba", "Ba", "Sr", "Sr", "Sr", "Ba", "Ba", "Sr", "Sr", "Sr", "O", "O", "O", "O", "O", "O", "O", "O", "O", "O", "O", "O", "O", "O", "O", "O", "O", "O", "O", "O", "O", "O", "O", "O", "O", "O", "O", "O", "O", "O", "O", "O", "O", "O", "O", "O", "O", "O", "O", "Ti", "Ti", "Ti", "Ge", "Ge", "Ge", "Ge", "Ge", "Ge", "Ge", "Ti", "Ti", "Ti", "Ba", "Ba", "Ba", "Ba", "Ba", "Ba", "Ba", "Ba", "Ba", "Ba", "Ba", "Ba", "Ba"], "cell": [[5.595, 0.0, 0.0], [0.0, 5.595, 0.0], [1.6e-05, 0.0, 47.343172]], "positions": [[1.404424, 1.431067, 47.387191], [1.377078, 1.420431, 7.889798], [1.376994, 1.419496, 15.784419], [4.218093, 1.420589, 7.890149], [4.218431, 1.419708, 15.784696], [1.404253, 4.163775, 47.387063], [1.376907, 4.174411, 7.88967], [1.376823, 4.175346, 15.784291], [4.217922, 4.174569, 7.890022], [4.21826, 4.17545, 15.784569], [-0.000642, 5.594811, 1.963596], [0.000262, 5.594811, 9.862387], [0.000138, 5.594811, 17.761719], [2.794601, 2.797618, 1.942391], [2.797208, 2.797618, 9.862387], [2.797666, 2.797618, 17.764628], [1.374647, 1.419983, 3.943803], [1.377078, 1.420431, 11.834976], [1.376262, 1.420971, 19.730764], [4.218391, 1.42113, 3.943206], [4.218093, 1.420589, 11.834626], [4.218816, 1.421153, 19.730754], [1.374476, 4.174859, 3.943931], [1.376907, 4.174411, 11.835104], [1.376091, 4.173871, 19.730892], [4.21822, 4.174028, 3.943333], [4.217922, 4.174569, 11.834753], [4.218645, 4.174005, 19.730881], [5.594684, 0.000189, 5.914623], [5.594738, 0.000189, 13.807342], [2.797573, 2.797382, 5.905998], [2.797792, 2.797382, 13.807342], [2.796758, 2.797382, 21.731237], [0.001383, 0.0, 0.028294], [5.595, 0.0, 7.88991], [5.594875, 0.0, 15.778336], [2.7975, 2.7975, 7.88991], [2.797506, 2.7975, 15.791747], [5.597865, 0.0, 3.950217], [5.595, 0.0, 11.834865], [5.595029, 0.0, 19.720137], [2.799814, 2.7975, 3.927913], [2.7975, 2.7975, 11.834865], [2.797476, 2.7975, 19.752293], [2.799159, 5.594903, 1.971433], [2.797612, 5.594903, 9.862387], [2.797492, 5.594903, 17.761607], [0.002456, 2.797459, 1.965015], [0.00016, 2.797459, 9.862387], [-0.000165, 2.797459, 17.764012], [2.7974, 9.7e-05, 5.912294], [2.797388, 9.7e-05, 13.807342], [5.594538, 2.797541, 5.909378], [5.59484, 2.797541, 13.807342], [5.595315, 2.797541, 21.71054], [1.405061, 1.431708, 23.630087], [1.417662, 1.417652, 31.561064], [1.417951, 1.418027, 39.457527], [4.189979, 1.431618, 23.629692], [4.177347, 1.417657, 31.561073], [4.177423, 1.417744, 39.457195], [4.19026, 1.431292, 0.045126], [1.405065, 4.163287, 23.630085], [1.417666, 4.177343, 31.561062], [1.417955, 4.176968, 39.457524], [4.189982, 4.163387, 23.62969], [4.17735, 4.177348, 31.561072], [4.177426, 4.177261, 39.457193], [4.190263, 4.163713, 0.045124], [-2e-05, 1e-06, 25.671547], [1.4e-05, 1e-06, 33.561882], [-0.000814, 1e-06, 41.463266], [2.797591, 2.797501, 25.589973], [2.797501, 2.797501, 33.50578], [2.798016, 2.797501, 41.406965], [1.383207, 1.381463, 27.605988], [1.379849, 1.379843, 35.5066], [1.38203, 1.380829, 43.411192], [4.211893, 1.381498, 27.605856], [4.215165, 1.379848, 35.50659], [4.211269, 1.381481, 43.411541], [1.38321, 4.213532, 27.605986], [1.379852, 4.215152, 35.506598], [1.382033, 4.214166, 43.41119], [4.211896, 4.213507, 27.605854], [4.215168, 4.215157, 35.506588], [4.211272, 4.213524, 43.411539], [5.595009, 5.594999, 21.711453], [5.594955, 5.594999, 29.552906], [5.595003, 5.594999, 37.451306], [5.593984, 5.594999, 45.345986], [2.797547, 2.797499, 29.611535], [2.797516, 2.797499, 37.507408], [2.797854, 2.797499, 45.427699], [5.594814, 0.0, 23.645255], [5.595006, 0.0, 31.561068], [5.594329, 0.0, 39.458918], [2.797308, 2.7975, 23.6507], [2.797506, 2.7975, 31.561068], [2.797109, 2.7975, 39.45683], [2.798752, 2.7975, 0.026448], [5.595051, 0.0, 27.6023], [5.595009, 0.0, 35.506594], [5.597166, 0.0, 43.415681], [2.797512, 2.7975, 27.6103], [2.797509, 2.7975, 35.506594], [2.799946, 2.7975, 43.407954], [2.797442, 0.0, 25.626794], [2.797511, 0.0, 33.533834], [2.797244, 0.0, 41.435467], [5.594935, 2.7975, 25.625274], [5.595004, 2.7975, 33.533828], [5.595479, 2.7975, 41.436233], [2.79742, 0.0, 21.703588], [2.797472, 0.0, 29.582274], [2.797506, 0.0, 37.479354], [2.798804, 0.0, 45.391401], [5.594977, 2.7975, 29.581538], [1.4e-05, 2.7975, 37.47936], [0.001359, 2.7975, 45.393067]]}}, "run_times": ["r²SCAN relaxation of a strained layer in the DFT code, 4 runs (20 atoms): 26 to 55 s each on 16 vCPUs (AMD EPYC).", "r²SCAN bands and permittivity of a strained layer in the DFT code, 2 runs (20 atoms): 62 to 82 s each on 16 vCPUs (AMD EPYC, Intel Xeon).", "r²SCAN, HSE06, dielectric-dependent hybrid and spin–orbit levels of a strained layer in the DFT code, 2 runs (20 atoms): 180 to 205 s each on 16 vCPUs (Intel Xeon).", "r²SCAN relaxation of the superlattice (120 atoms): 181 s on 16 vCPUs (AMD EPYC)."]}